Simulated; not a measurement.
{"formula": "C10H8O5", "space_group": "P-1", "property": "orbital make-up of the electronic states", "method": {"name": "r²SCAN+rVV10, with Löwdin's projections of the states", "program": "our DFT code", "known_error": "In our tests on 61 crystals, our DFT code and VASP agreed within 0.05 eV on a centre and 1 point on a share nine times in ten, but another choice of orbitals often changes a share by 10 to 60% of itself, and typically moves a centre by 0.1 eV, or by 0.3 for an early metal's d and 0.7 for a metal's p."}, "notes": ["Our DFT code projects the states on free atoms' orbitals, made orthogonal by Löwdin's method, and our own script averages over energy, so counts and shares are approximate.", "A shell's centre is the mean energy of the middle 80% of its filled states, over all its element's atoms, and its marks are the means around their 10% and 90% points. Its count includes its share of the bonds, so a formally empty shell has one too.", "Energies are from the valence-band top, and states are counted down to −12 eV. A shell may have gaps between its marks, so its centre is a mean and needn't be a level. Weight in a distant band can pull a mark far out, and the centre too.", "The shares of the highest filled and the lowest empty state are means over any states that are degenerate with them. Those within 0.3 eV can differ, since a flatter band nearby can outweigh that state.", "The rest of the states lies in shells that aren't named, such as most elements' outer s, or in no orbital, as between the atoms.", "The remaining notes are on the crystal's structure and ground state.", "In a crystal of molecules, the gap in r²SCAN+rVV10 was typically 35 to 45% narrower than by G₀W₀ in our tests."], "caution": "Some of these results are doubtful; see the notes after them.", "values": {"filled_shells": {"C 2p": {"electrons_per_atom": 2.6, "centre_eV": -4.64, "lower_mark_eV": -9.7, "upper_mark_eV": -0.7}, "H 1s": {"electrons_per_atom": 0.5, "centre_eV": -6.76, "lower_mark_eV": -10.6, "upper_mark_eV": -3.5}, "O 2p": {"electrons_per_atom": 4.8, "centre_eV": -4.08, "lower_mark_eV": -8.6, "upper_mark_eV": -1.3}}, "shares_within_0.3_eV_of_the_valence_band_top_percent": {"C 2p": 97, "O 2p": 3}, "shares_within_0.3_eV_of_the_conduction_band_bottom_percent": {"C 2p": 80, "O 2p": 16, "the rest": 4}, "shares_of_the_highest_filled_state_percent": {"C 2p": 98, "O 2p": 1}, "shares_of_the_lowest_empty_state_percent": {"C 2p": 79, "O 2p": 18, "the rest": 3}}, "structure": {"cell": {"a": 3.579, "b": 9.751, "c": 13.231, "alpha": 92.53, "beta": 95.18, "gamma": 104.15}, "sites": [["C", "2i", -0.0054, 0.0989, 0.3301], ["C", "2i", 0.0362, 0.2298, 0.3834], ["C", "2i", 0.0658, 0.9518, 0.1793], ["C", "2i", 0.0783, 0.7634, 0.5171], ["C", "2i", 0.1095, 0.0929, 0.2325], ["C", "2i", 0.1781, 0.7571, 0.4328], ["C", "2i", 0.1948, 0.3544, 0.3373], ["C", "2i", 0.267, 0.2167, 0.1869], ["C", "2i", 0.3098, 0.3474, 0.2396], ["C", "2i", 0.5071, 0.5218, 0.8077], ["H", "2i", 0.0434, 0.372, 0.9397], ["H", "2i", 0.1235, 0.9986, 0.6349], ["H", "2i", 0.1992, 0.8543, 0.0653], ["H", "2i", 0.2449, 0.6478, 0.9769], ["H", "2i", 0.2321, 0.4562, 0.3783], ["H", "2i", 0.2651, 0.7508, 0.3582], ["H", "2i", 0.3539, 0.211, 0.1111], ["H", "2i", 0.369, 0.3188, 0.7864], ["O", "2i", 0.1569, 0.6978, 0.0318], ["O", "2i", 0.1073, 0.1571, 0.785], ["O", "2i", 0.23, 0.955, 0.0948], ["O", "2i", 0.3508, 0.5225, 0.8867], ["O", "2i", 0.5193, 0.4047, 0.7568]], "relaxed_in": "r²SCAN+rVV10", "starting_structure": "a measured one from the Crystallography Open Database"}, "ground_state": {"method": "r²SCAN+rVV10", "program": "our DFT code", "energy_above_hull_meV_per_atom": 240, "magnetic_order": "none"}, "notes_on_the_results": {"notes": ["What a shell has below the lowest energy that is counted, as in the 2s bands of N, O and F, is left out, so its count can be short. That limit may run through a band here, so the marks and centres of H 1s may depend on it.", "The remaining notes are on the crystal's structure and ground state.", "Its volume ends 6% smaller than in the measured structure from which it began. The calculation leaves out thermal and zero-point expansion."]}, "run_times": {"this_property": ["Our DFT code, r²SCAN+rVV10 single point with density of states (46 atoms, 63 k-points, 480-point k-mesh for the density of states): 90 s on 16 vCPUs (AMD EPYC)."]}}